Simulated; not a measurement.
{"formula": "BaSr2CuF8", "space_group": "P-1", "property": "electric field gradients and quadrupole couplings", "method": {"name": "r²SCAN+U (U = 3 eV on Cu)", "program": "dft", "known_error": "In our tests on 74 crystals, none a known magnet or with a U, 83 quadrupole couplings lay typically 10% from the measured ones, but small ones can be far off, and in four salts with nearly degenerate d orbitals Fe's Mössbauer splittings were mostly 1.6 to 3 times too large."}, "notes": ["The gradients are for atoms at rest. Vzz is the tensor's principal value of largest size. A coupling is the size of eQVzz/h, for the isotope's tabulated quadrupole moment Q (Stone, IAEA, INDC(NDS)-0833, 2021). A site's number counts its element's sites in the structure's order.", "The gradients are those of the magnetic state, whose order, uneven filling of the orbitals or slight distortion can give a site a gradient or an asymmetry that the structure's symmetry forbids. Where it makes a site's atoms differ, the largest is given. An NQR line leaves out the hyperfine field of that order, which would split it.", "The remaining notes are on the crystal's structure and ground state.", "In our tests on five chlorides and bromides, the gap in r²SCAN with a U was up to 1.5 eV too narrow. We have tested no fluoride, whose gap may be several eV too narrow.", "r²SCAN+U can choose the wrong magnetic order, or give one to a crystal that really has none."], "caution": "The crystal's structure or ground state is in some doubt; see the notes after the results.", "values": {"sites": {"Ba": {"Vzz_1e21_V_per_m2": 8.0, "asymmetry": 0.47, "isotope": "137Ba", "quadrupole_coupling_size_MHz": 45.6, "highest_NQR_line_MHz": 23.7}, "Sr": {"Vzz_1e21_V_per_m2": -4.01, "asymmetry": 0.34, "isotope": "87Sr", "quadrupole_coupling_size_MHz": 29.6, "highest_NQR_line_MHz": 4.89}, "Cu": {"Vzz_1e21_V_per_m2": -16.1, "asymmetry": 0.13, "Vzz_axis": "at 90° to its shortest bond (to F)", "isotope": "63Cu", "quadrupole_coupling_size_MHz": 85.5, "highest_NQR_line_MHz": 42.9}, "F1": {"Vzz_1e21_V_per_m2": 1.11, "asymmetry": 0.63}, "F2": {"Vzz_1e21_V_per_m2": 8.05, "asymmetry": 0.34}, "F3": {"Vzz_1e21_V_per_m2": 8.86, "asymmetry": 0.05}, "F4": {"Vzz_1e21_V_per_m2": 1.18, "asymmetry": 0.52}}}, "structure": {"cell": {"a": 4.214, "b": 5.772, "c": 8.129, "alpha": 83.69, "beta": 87.86, "gamma": 84.04}, "sites": [["Ba", "1a", 0, 0, 0], ["Sr", "2i", 0.4884, 0.4734, 0.2637], ["Cu", "1b", 0, 0, 0.5], ["F", "2i", 0.039, 0.3264, 0.7544], ["F", "2i", 0.0538, 0.1779, 0.2928], ["F", "2i", 0.3749, 0.7803, 0.4735], ["F", "2i", 0.4811, 0.2674, 0.0141]], "relaxed_in": "r²SCAN+U (U = 3 eV on Cu)", "starting_structure": "a calculated one from the Alexandria database"}, "ground_state": {"method": "r²SCAN+U", "program": "dft", "energy_above_hull_meV_per_atom": 76, "magnetic_order": "ferromagnetic", "kind_of_order_is_decided_in_this_method": false}, "notes_on_the_results": {"notes": ["By Löwdin's projections, Cu's d orbitals hold 9.17 electrons, and dxy + dx²−y² − (dxz + dyz)/2 − dz² is −0.74, with z along the axis of Vzz. These counts move charge from anions to cations, so they compare only between sites with like neighbours, and to about 0.03 electron. A positive imbalance makes Vzz more positive, but uneven p orbitals, which aren't counted, often outweigh it.", "The remaining notes are on the crystal's structure and ground state.", "The magnetic order is undecided, since the lowest states are too close to rank with confidence.", "The electrons with a U may settle in several states, and this is the lowest that a search found in this cell."]}, "run_times": {"this_property": ["r²SCAN+U single point with electric field gradients (12 atoms, 216 k-points, spin-polarised): 35 s on 16 vCPUs (AMD EPYC).", "r²SCAN+U single point (12 atoms, 216 k-points, spin-polarised): 34 s on 16 vCPUs (AMD EPYC).", "Together these used 18 vCPU-minutes."]}}